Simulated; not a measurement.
{"formula": "SrLa(BO3)2", "space_group": "C2/c", "property": "plasma frequency and Fermi velocity", "method": {"name": "r²SCAN", "program": "The DFT code and BoltzTraP2 26.3.1", "known_error": "In our tests on 28 metals, its plasma frequencies missed the measured ones by 13% in the median and were mostly too high, most of all in the magnets Fe and FeSn, at 1.7 and 2.6 times the measured."}, "notes": ["BoltzTraP2 interpolated the bands from 4365 irreducible k-points. The sums over the Fermi surface are at 300 K, without spin–orbit coupling. The plasma frequency is Drude's, unscreened. All electrons are taken to have one mean free path λ, which isn't calculated. Correlations that make electrons heavier are left out.", "These are the figures of the magnetic order that is given, and can change much with that order.", "The remaining notes are on the crystal's structure and ground state.", "r²SCAN can give a metal moments that are too large, or that the real one lacks, and can choose the wrong order."], "caution": "Some of these results are doubtful; see the notes after them.", "structure": {"cell": {"a": 8.882, "b": 9.694, "c": 6.86, "beta": 110.92}, "sites": [["Sr", "4e", 0, 0.1587, 0.25], ["La", "4e", 0, 0.6078, 0.25], ["B", "8f", 0.2458, 0.1041, 0.7236], ["O", "8f", 0.1027, 0.3852, 0.1282], ["O", "8f", 0.1525, 0.2175, 0.648], ["O", "8f", 0.1937, 0.0212, 0.1334]], "relaxed_in": "r²SCAN", "starting_structure": "a calculated one from the Alexandria database"}, "values": {"plasma_frequency_eV": 0.73, "rms_fermi_velocity_1e5_m_per_s": 1.32, "resistivity_times_mean_free_path_1e-16_ohm_m2": 132, "lowest_plasma_frequency_eV": 0.11, "highest_plasma_frequency_eV": 1.22, "resistivity_times_mean_free_path_along_best_axis_1e-16_ohm_m2": 49.1, "resistivity_times_mean_free_path_along_worst_axis_1e-16_ohm_m2": null}, "ground_state": {"method": "r²SCAN", "program": "dft", "energy_above_hull_meV_per_atom": 122, "magnetic_order": "antiferromagnetic", "kind_of_order_is_decided_in_this_method": false}, "notes_on_the_results": {"notes": ["The plasma frequency is 1.22 eV along b, 0.34 at 7° from a and 0.11 at 7° from the normal to the ab plane, with a root mean square of 0.73. On their own k-mesh, these sums have 0.16 states per eV and atom at the Fermi level.", "The resistivity times λ is 49.1 × 10⁻¹⁶ Ω m² along b, 473 at 7° from a and 3100 at 7° from the normal to the ab plane, with a harmonic mean of 132. A product of over 999 isn't given as a value, since it is only rough, and the k-mesh's noise can make it far too low.", "A plasma frequency under 0.2 eV may be mostly the k-mesh's noise.", "Its free electrons move almost only along one direction. Such a metal often opens a gap by a Peierls distortion, which needs a larger cell or less symmetry than the relaxation allows.", "In this method it has few carriers, whose number rests on a slight overlap of the bands, so these figures are only rough.", "The remaining notes are on the crystal's structure and ground state.", "The magnetic order is undecided, since the lowest states are too close to rank with confidence.", "The crystal's carriers and moments are those of holes in its anions' p bands. A functional without exact exchange spreads such holes too far, and so can a hybrid on the same symmetric structure. A real crystal would probably trap them, on single anions or in bonds between two, and not be a magnetic metal."]}, "run_times": {"this_property": ["r²SCAN single point with band energies, 17 runs (20 atoms, 324 k-points, spin-polarised): from 54 s (bands at 88 k-points) to 2.2 min (bands at 623 k-points) on 16 vCPUs (AMD EPYC), summing to 29 min.", "BoltzTraP2, band interpolation and Boltzmann transport, 4 runs (20 atoms, 4 bands): from 3 s (88 irreducible k-points) to 10 s (1,586 irreducible k-points) on 4 vCPUs (AMD EPYC), summing to 19 s.", "BoltzTraP2, band interpolation and Boltzmann transport (20 atoms, 4 bands, 4,365 irreducible k-points): 54 s on 32 vCPUs (AMD EPYC).", "Together these used 8.3 vCPU-hours."]}}